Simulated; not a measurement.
{"formula": "Cu2MgF6", "space_group": "Pnnm", "property": "magnetic ground state among collinear orders", "method": {"name": "r²SCAN", "program": "dft", "known_error": "On insulators without a U in our tests, it told rightly whether a magnet has a net moment or is an antiferromagnet in 124 of 135, missed measured ordered moments by 0.4 μB on average, and gave an order to 9 of 22 that really have none. Its competing phases and elements may have used one too. Put on one zero, their energies agreed within 0.13 meV per atom in nine of ten, but about one magnetic run in fifty ended in another state."}, "notes": ["The moments are spins alone, and a site's is that within a sphere whose radius is about 0.4 of its atom's shortest bond.", "A label such as F2 counts that element's sites, in the structure's order."], "caution": "Some of these results are doubtful; see the notes after them.", "structure": {"cell": {"a": 4.578, "b": 5.567, "c": 8.366}, "sites": [["Cu", "4e", 0, 0, 0.181], ["Mg", "2c", 0, 0.5, 0], ["F", "4g", 0.1855, 0.1673, 0], ["F", "8h", 0.2487, 0.1403, 0.3335]], "relaxed_in": "r²SCAN", "starting_structure": "a calculated one from the Alexandria database"}, "values": {"magnetic_order": "antiferromagnetic", "kind_of_order_is_decided_in_this_method": true, "net_moment_μB_per_formula_unit": 0.0, "site_moments_μB": {"Cu": [0.78, -0.78], "F2": [0.06, -0.06]}, "list_of_orders": [{"order": "the ground state's order (spins opposed in all of the Cu–Cu pairs at 3.01 Å and none at 3.79 Å)", "energy_meV_per_magnetic_atom": -4.6}, {"order": "spins opposed in all of the Cu–Cu pairs at 3.01 Å, half at 3.79 Å and none at 4.57 Å", "energy_meV_per_magnetic_atom": -0.6}, {"order": "spins opposed in all of the Cu–Cu pairs at 3.01 Å, half at 3.79 Å and all at 4.57 Å", "energy_meV_per_magnetic_atom": -0.5}, {"order": "parallel spins", "energy_meV_per_magnetic_atom": 0}]}, "ground_state": {"method": "r²SCAN", "program": "dft", "energy_above_hull_meV_per_atom": 51}, "notes_on_the_results": {"notes": ["By their coarse meshes of k-points, the list's energies can be several meV off.", "Spins are opposed in all of the Cu–Cu pairs at 3.03 Å and in none at 3.78 Å. The spins form (001) layers 1.1 to 3.0 Å apart, two up and two down.", "This is the lowest state found from 16 collinear starts. The list's distances and energies, per Cu, are from rougher runs with fewer k-points, on the structure relaxed from parallel spins. With the two compared states relaxed and with the full k-points, this state lies 5.0 meV per Cu below parallel spins. The list leaves out further states, from +1.9 up.", "Without a U, the gap in r²SCAN of a compound with moments on an open d shell can be several times too narrow."]}}